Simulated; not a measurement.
{"material": "amorphous SiO₂/largely crystalline HfO₂ with an oxide layer of 75% Ta and 25% Ba", "family": "dipole layers between amorphous silica and largely crystalline hafnia", "design": {"dopant": "Ta", "codopant": "Ba", "share": 25}, "added_cations_1e14_per_cm2": {"Ba": 1.81, "Ta": 5.44}, "method": "Learned potentials made this structure. NEP89 quenched the two films, and PET-MAD relaxed them, and then, with every mass set to 25 u, melted the middle of the stack at 5000 K, held it at 3200 K for 4.5 ps, cooled it to 1400 K in 9 ps and then to 100 K, and relaxed it. r²SCAN at 500 eV (PAW, Γ point, dipole correction) then relaxed it for up to 12 steps, towards 0.12 eV/Å. Atoms tagged 0 stayed where the potentials put them, and those tagged 2 moved as one body. The undoped stacks' and crystalline oxides' values were calculated beforehand in the DFT code, with the same PAW files. A threshold shift is the vacuum step of a blank, which is the same stack with a layer of HfO₂, less this stack's.", "check_against_measurements": "This method missed its check: for six elements, differences between mean shifts were 0.32 V off, where 0.25 was allowed and predicting no change gives 0.44. That supports a large change's direction, and not its size. The other quantities are unchecked. No measured shift was compared for Ba.", "limits": "There is no silicon channel, gate metal or fixed charge, and the layer was put at the interface by hand. The potentials have no explicit long-range electrostatics. PET-MAD's energies favour large dipoles more than r²SCAN's do, so it probably exaggerates differences between layers. The slab's free faces can set its gap. The melt's height is fixed by an assumed volume for each oxide, which the added thickness mostly repeats.", "note": "This is one small glass. Its step scatters from glass to glass by 0.6 to 1.2 V, depending on the layer, so only the mean of many is a prediction. A state's shares are as the DFT code divides it among the atoms, and another division would give other shares.", "zero_of_the_shifts": "The blank only adds HfO₂ to HfO₂, which should shift nothing, yet its vacuum step lies 0.26 ± 0.05 V from that of the stack with no layer, for an unknown cause. So the zero of these shifts is unsure by about that much, and those from the blank were mostly more negative than the measured ones.", "threshold_shift_of_all_cells_V": {"mean": -0.51, "standard_error": 0.082, "cells": 127, "mean_from_the_stack_with_no_layer": -0.246}, "r2SCAN": {"vacuum_step_hafnia_less_silica_eV": -1.938, "slab_gap_eV": 3.575, "highest_filled_state_shares": {"O": 0.96, "Si": 0.04, "Hf": 0.0, "Ta": 0.0, "Ba": 0.0}, "lowest_empty_state_shares": {"O": 0.36, "Si": 0.01, "Hf": 0.08, "Ta": 0.55, "Ba": 0.01}, "threshold_shift_V": 0.569, "largest_force_left_eV_per_angstrom": 0.115, "dopants": {"Ba": {"effective_coordination_number": 5.54, "oxygen_bond_angstrom": 2.721, "share_of_its_oxygens_on_Si": 0.45, "share_of_its_oxygens_on_Hf": 0.45}, "Ta": {"effective_coordination_number": 4.82, "oxygen_bond_angstrom": 1.912, "share_of_its_oxygens_on_Si": 0.22, "share_of_its_oxygens_on_Hf": 0.63}}, "Si_O_Si_bridges": 46, "oxygens_on_one_Si": 6, "O_O_bonds": 0}, "structure_from_the_learned_potentials": {"cell_angstrom": [10.5, 10.5, 30.0], "elements": "O O Si O O O O Si Si O O Si O O O Si O O Si Si Si O O Si O O O Si O O Si Si O O O O O Si Si O O O Si Si O O Si O O Si O O O O O O O O O Si O Si Si O O O O Si Si O O Si Hf O O O Hf Hf O O O Hf O Hf O Hf Hf O O Hf Hf O O O O Hf O O O O Hf Hf O Hf Hf O O O O O O O O O Hf Hf Hf Hf O O O O O Hf O O Hf O O O O Hf O O O Hf Hf O O O Hf O O O O O Ta O Ta O O O O Ta O Ta O O O O Ta O Ba O O O Ba Ta O", "tags": "1000101110101100011011011111001100111011010100010001010111100101000010001122121211112122222221222112121221121122111212221221111111121222112212211111111111111111111111111", "positions_angstrom": [[9.793, 1.945, 11.473], [0.514, 7.755, 8.145], [7.578, 5.099, 6.183], [5.448, 2.96, 7.537], [0.197, 10.017, 11.25], [6.96, 9.418, 5.966], [8.348, 6.607, 11.88], [9.25, 2.909, 12.608], [2.505, 0.613, 9.551], [1.35, 4.02, 5.599], [3.559, 7.207, 14.04], [0.034, 3.964, 6.583], [1.072, 1.336, 9.713], [4.433, 9.279, 12.725], [3.249, 5.728, 5.829], [6.077, 6.374, 8.437], [7.47, 6.648, 5.609], [9.763, 6.048, 9.783], [9.983, 0.772, 10.328], [3.808, 7.034, 6.593], [5.968, 3.391, 10.811], [6.905, 2.262, 10.107], [5.039, 7.69, 5.764], [6.306, 1.848, 13.222], [0.55, 6.504, 11.938], [8.32, 0.092, 10.654], [5.364, 2.622, 12.151], [6.715, 6.369, 11.506], [6.71, 7.757, 7.87], [0.316, 5.029, 7.775], [6.98, 0.64, 9.869], [3.262, 8.197, 12.794], [4.504, 6.445, 7.967], [2.979, 3.756, 7.67], [10.066, 2.827, 14.066], [2.792, 0.166, 11.126], [9.579, 4.37, 12.049], [4.164, 3.02, 8.494], [9.662, 5.817, 11.374], [1.854, 8.967, 12.99], [4.05, 3.232, 5.346], [1.858, 5.916, 9.716], [5.555, 2.891, 5.931], [1.56, 10.324, 12.12], [9.461, 0.794, 8.777], [3.743, 1.508, 8.903], [9.966, 0.881, 7.248], [5.701, 10.413, 10.602], [0.534, 10.145, 6.935], [2.902, 4.169, 6.079], [2.411, 9.718, 8.674], [6.115, 6.601, 10.018], [6.595, 4.036, 5.419], [6.857, 4.657, 11.241], [0.008, 2.388, 6.971], [6.551, 0.227, 13.017], [6.702, 8.29, 11.884], [2.55, 4.852, 12.22], [3.106, 7.302, 11.461], [0.559, 6.25, 8.786], [9.084, 4.483, 6.018], [5.828, 9.619, 11.989], [1.488, 8.949, 7.589], [4.695, 3.778, 9.848], [8.576, 0.774, 6.438], [6.12, 1.372, 5.756], [6.996, 5.216, 7.718], [7.029, 0.372, 6.692], [2.031, 6.114, 11.31], [2.605, 8.134, 6.703], [6.599, 0.377, 8.316], [6.583, 7.89, 6.246], [7.766, 7.373, 16.712], [3.017, 9.012, 21.044], [6.539, 5.538, 24.646], [1.62, 0.29, 22.84], [4.156, 3.827, 20.483], [2.731, 9.037, 23.122], [0.212, 2.15, 19.912], [9.397, 3.789, 22.641], [8.188, 7.472, 18.987], [1.864, 2.048, 18.545], [2.686, 0.29, 19.144], [9.644, 3.831, 20.54], [4.097, 2.04, 24.61], [1.736, 9.036, 19.451], [0.144, 0.287, 24.227], [4.15, 0.291, 22.646], [9.345, 2.04, 24.601], [2.734, 2.04, 23.13], [7.981, 5.538, 23.118], [9.344, 5.543, 24.597], [6.54, 9.033, 24.646], [0.136, 5.486, 20.048], [1.288, 2.038, 24.654], [5.396, 0.284, 24.231], [4.147, 3.787, 22.646], [0.322, 7.78, 18.594], [5.182, 10.089, 18.85], [6.866, 3.786, 22.839], [4.331, 7.171, 20.613], [5.394, 7.285, 24.224], [4.716, 6.995, 16.39], [5.395, 3.786, 24.232], [7.983, 2.037, 23.123], [5.501, 5.516, 20.78], [3.028, 5.575, 20.988], [1.617, 3.788, 22.84], [8.249, 5.607, 20.946], [5.519, 1.874, 20.54], [9.394, 7.287, 22.634], [6.867, 0.286, 22.836], [3.195, 7.66, 18.902], [5.622, 9.018, 20.958], [6.959, 2.206, 19.218], [0.142, 3.788, 24.229], [4.508, 8.597, 17.48], [2.731, 5.54, 23.124], [1.287, 5.54, 24.648], [9.399, 0.292, 22.639], [6.696, 8.884, 17.38], [4.145, 7.285, 22.64], [6.54, 2.034, 24.65], [4.23, 0.32, 20.577], [7.273, 5.621, 17.285], [8.265, 3.786, 19.094], [9.515, 0.319, 20.444], [5.546, 2.0, 14.645], [2.72, 3.736, 19.004], [6.981, 7.287, 14.874], [1.722, 5.253, 15.111], [0.142, 7.287, 24.221], [0.247, 9.094, 20.805], [1.614, 7.288, 22.829], [4.097, 9.036, 24.596], [7.981, 9.037, 23.116], [6.912, 5.466, 19.27], [8.253, 9.042, 20.947], [6.865, 7.287, 22.829], [1.289, 9.035, 24.646], [9.662, 7.261, 20.4], [9.346, 9.038, 24.591], [4.095, 5.54, 24.601], [8.33, 2.012, 20.986], [4.564, 10.01, 16.036], [0.911, 2.407, 16.77], [6.843, 9.032, 19.479], [9.607, 8.015, 16.139], [0.288, 9.265, 16.935], [7.893, 0.236, 19.179], [7.767, 2.552, 13.152], [5.668, 3.842, 18.993], [4.608, 4.716, 14.798], [5.001, 1.287, 16.314], [5.695, 6.212, 12.777], [0.835, 1.811, 14.947], [0.143, 10.384, 18.486], [6.481, 1.63, 17.353], [2.09, 8.937, 17.004], [5.69, 7.35, 19.034], [2.873, 4.431, 14.063], [3.528, 1.948, 17.148], [8.909, 8.976, 12.97], [3.04, 2.044, 21.014], [1.214, 0.853, 13.304], [0.104, 0.106, 15.588], [1.751, 5.734, 17.722], [5.26, 6.496, 14.604], [2.525, 2.661, 14.495]]}, "structure_after_r2SCAN": {"cell_angstrom": [10.5, 10.5, 30.0], "elements": "O O Si O O O O Si Si O O Si O O O Si O O Si Si Si O O Si O O O Si O O Si Si O O O O O Si Si O O O Si Si O O Si O O Si O O O O O O O O O Si O Si Si O O O O Si Si O O Si Hf O O O Hf Hf O O O Hf O Hf O Hf Hf O O Hf Hf O O O O Hf O O O O Hf Hf O Hf Hf O O O O O O O O O Hf Hf Hf Hf O O O O O Hf O O Hf O O O O Hf O O O Hf Hf O O O Hf O O O O O Ta O Ta O O O O Ta O Ta O O O O Ta O Ba O O O Ba Ta O", "tags": "1000101110101100011011011111001100111011010100010001010111100101000010001122121211112122222221222112121221121122111212221221111111121222112212211111111111111111111111111", "positions_angstrom": [[9.863, 1.949, 11.476], [0.514, 7.755, 8.145], [7.578, 5.099, 6.183], [5.448, 2.96, 7.537], [0.232, 10.012, 11.251], [6.96, 9.418, 5.966], [8.371, 6.595, 11.888], [9.345, 2.913, 12.62], [2.519, 0.609, 9.542], [1.35, 4.02, 5.599], [3.662, 7.276, 14.097], [0.034, 3.964, 6.583], [1.086, 1.329, 9.705], [4.488, 9.299, 12.706], [3.249, 5.728, 5.829], [6.077, 6.374, 8.437], [7.47, 6.648, 5.609], [9.768, 6.043, 9.786], [10.015, 0.771, 10.324], [3.808, 7.034, 6.593], [6.004, 3.39, 10.794], [6.95, 2.275, 10.084], [5.039, 7.69, 5.764], [6.402, 1.85, 13.202], [0.566, 6.538, 11.936], [8.352, 0.11, 10.666], [5.434, 2.621, 12.154], [6.745, 6.373, 11.486], [6.71, 7.757, 7.87], [0.316, 5.029, 7.775], [7.02, 0.653, 9.856], [3.32, 8.22, 12.82], [4.504, 6.445, 7.967], [2.979, 3.756, 7.67], [10.164, 2.845, 14.08], [2.824, 0.155, 11.105], [9.645, 4.378, 12.06], [4.164, 3.02, 8.494], [9.69, 5.821, 11.378], [1.91, 8.99, 13.009], [4.05, 3.232, 5.346], [1.865, 5.946, 9.717], [5.555, 2.891, 5.931], [1.603, 10.325, 12.11], [9.461, 0.794, 8.777], [3.743, 1.508, 8.903], [9.966, 0.881, 7.248], [5.742, 10.442, 10.602], [0.534, 10.145, 6.935], [2.902, 4.169, 6.079], [2.411, 9.718, 8.674], [6.122, 6.602, 10.013], [6.595, 4.036, 5.419], [6.881, 4.659, 11.232], [0.008, 2.388, 6.971], [6.618, 0.226, 13.01], [6.748, 8.299, 11.852], [2.569, 4.85, 12.188], [3.135, 7.302, 11.507], [0.559, 6.25, 8.786], [9.084, 4.483, 6.018], [5.881, 9.632, 11.973], [1.488, 8.949, 7.589], [4.713, 3.764, 9.852], [8.576, 0.774, 6.438], [6.12, 1.372, 5.756], [6.996, 5.216, 7.718], [7.029, 0.372, 6.692], [2.046, 6.132, 11.314], [2.605, 8.134, 6.703], [6.599, 0.377, 8.316], [6.583, 7.89, 6.246], [7.996, 7.385, 16.602], [3.353, 9.077, 20.98], [6.899, 5.61, 24.584], [1.98, 0.362, 22.778], [4.486, 3.896, 20.415], [3.091, 9.109, 23.06], [0.531, 2.21, 19.863], [9.757, 3.86, 22.579], [8.47, 7.518, 18.931], [2.18, 2.129, 18.501], [2.952, 0.358, 19.119], [9.97, 3.895, 20.478], [4.457, 2.112, 24.548], [2.037, 9.102, 19.404], [0.505, 0.359, 24.165], [4.51, 0.363, 22.584], [9.706, 2.112, 24.539], [3.094, 2.112, 23.069], [8.341, 5.609, 23.056], [9.704, 5.615, 24.535], [6.901, 9.105, 24.584], [0.465, 5.542, 19.99], [1.648, 2.11, 24.592], [5.756, 0.356, 24.169], [4.508, 3.859, 22.585], [0.603, 7.828, 18.56], [5.464, 10.158, 18.764], [7.226, 3.857, 22.777], [4.641, 7.238, 20.548], [5.754, 7.357, 24.162], [4.903, 6.988, 16.403], [5.755, 3.858, 24.17], [8.343, 2.109, 23.062], [5.83, 5.592, 20.718], [3.36, 5.644, 20.929], [1.977, 3.86, 22.779], [8.587, 5.672, 20.89], [5.858, 1.913, 20.463], [9.755, 7.359, 22.573], [7.227, 0.358, 22.775], [3.476, 7.722, 18.854], [5.962, 9.088, 20.882], [7.291, 2.272, 19.147], [0.502, 3.86, 24.168], [4.785, 8.637, 17.432], [3.091, 5.612, 23.062], [1.647, 5.612, 24.586], [9.759, 0.364, 22.577], [6.979, 8.916, 17.301], [4.505, 7.357, 22.578], [6.9, 2.106, 24.588], [4.55, 0.388, 20.508], [7.539, 5.654, 17.234], [8.596, 3.856, 19.029], [9.831, 0.376, 20.375], [5.71, 2.037, 14.652], [3.038, 3.818, 18.943], [7.118, 7.285, 14.81], [1.857, 5.191, 15.067], [0.502, 7.359, 24.16], [0.575, 9.155, 20.774], [1.974, 7.36, 22.768], [4.457, 9.108, 24.534], [8.341, 9.108, 23.054], [7.237, 5.525, 19.215], [8.584, 9.093, 20.873], [7.225, 7.359, 22.767], [1.649, 9.106, 24.584], [9.974, 7.322, 20.332], [9.706, 9.11, 24.53], [4.456, 5.612, 24.54], [8.66, 2.078, 20.92], [4.857, 10.024, 15.977], [1.177, 2.423, 16.75], [7.164, 9.084, 19.399], [9.843, 8.031, 16.105], [0.528, 9.288, 16.91], [8.186, 0.29, 19.127], [7.861, 2.543, 13.137], [5.992, 3.898, 18.946], [4.732, 4.731, 14.775], [5.298, 1.291, 16.329], [5.714, 6.241, 12.747], [0.978, 1.838, 14.918], [0.377, 10.406, 18.457], [6.828, 1.693, 17.283], [2.341, 9.012, 16.972], [5.978, 7.416, 18.97], [3.014, 4.404, 14.001], [3.835, 1.977, 17.152], [8.952, 8.973, 12.952], [3.379, 2.121, 20.947], [1.283, 0.895, 13.259], [0.301, 0.133, 15.581], [2.043, 5.804, 17.638], [5.365, 6.512, 14.588], [2.688, 2.626, 14.431]]}, "run_times": ["melt and quench of 2 cells with the learned potential PET-MAD, 64 runs (169 atoms): 2,035 to 5,130 s each on 4 vCPUs (AMD EPYC, Intel Xeon).", "r²SCAN relaxation, 128 runs (169 atoms): 124 to 1,449 s each on 16 vCPUs (AMD EPYC, Intel Xeon).", "HSE06 single point, 4 runs (169 atoms): 440 to 736 s each on 16 vCPUs (AMD EPYC, Intel Xeon)."]}